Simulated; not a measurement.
{"formula": "C4H4BaO6", "space_group": "P2_1/c", "property": "electric field gradients and quadrupole couplings", "method": {"name": "r²SCAN+rVV10", "program": "dft", "known_error": "In our tests on 74 crystals, 83 quadrupole couplings of various elements lay typically 10% from the measured ones, and within 25% four times in five, though small ones can be far off."}, "notes": ["The gradients are for atoms at rest. Vzz is the tensor's principal value of largest size. A coupling is the size of eQVzz/h, for the isotope's tabulated quadrupole moment Q (Stone, IAEA, INDC(NDS)-0833, 2021). A site's number counts its element's sites in the structure's order.", "Our tests had no ²H. Where water or a CH₃, NH₃ or NH₄ group turns, a measured coupling is an average, and can be far smaller.", "The remaining notes are on the crystal's structure and ground state.", "The gap in r²SCAN+rVV10 is typically 20 to 30% too narrow, by our tests."], "caution": "Some of these results are doubtful; see the notes after them.", "values": {"sites": {"Ba": {"Vzz_1e21_V_per_m2": 9.34, "asymmetry": 0.97, "isotope": "137Ba", "quadrupole_coupling_size_MHz": 53.3, "highest_NQR_line_MHz": 30.6}, "H1": {"Vzz_1e21_V_per_m2": 2.63, "asymmetry": 0.06, "isotope": "2H", "quadrupole_coupling_size_MHz": 0.182, "highest_NQR_line_MHz": 0.139}, "H2": {"Vzz_1e21_V_per_m2": 3.41, "asymmetry": 0.15, "isotope": "2H", "quadrupole_coupling_size_MHz": 0.236, "highest_NQR_line_MHz": 0.186}, "H3": {"Vzz_1e21_V_per_m2": 2.58, "asymmetry": 0.08, "isotope": "2H", "quadrupole_coupling_size_MHz": 0.178, "highest_NQR_line_MHz": 0.137}, "H4": {"Vzz_1e21_V_per_m2": 2.54, "asymmetry": 0.17, "isotope": "2H", "quadrupole_coupling_size_MHz": 0.175, "highest_NQR_line_MHz": 0.139}, "C1": {"Vzz_1e21_V_per_m2": 3.9, "asymmetry": 0.27}, "C2": {"Vzz_1e21_V_per_m2": 3.78, "asymmetry": 0.22}, "C3": {"Vzz_1e21_V_per_m2": 3.37, "asymmetry": 0.37}, "C4": {"Vzz_1e21_V_per_m2": 3.94, "asymmetry": 0.34}, "O1": {"Vzz_1e21_V_per_m2": 15.9, "asymmetry": 0.98, "isotope": "17O", "quadrupole_coupling_size_MHz": 9.83, "highest_NQR_line_MHz": 2.61}, "O2": {"Vzz_1e21_V_per_m2": -13.1, "asymmetry": 0.39, "Vzz_axis": "at 89° to its shortest bond (to C)", "isotope": "17O", "quadrupole_coupling_size_MHz": 8.1, "highest_NQR_line_MHz": 2.36}, "O3": {"Vzz_1e21_V_per_m2": -12.3, "asymmetry": 0.59, "Vzz_axis": "at 89° to its shortest bond (to C)", "isotope": "17O", "quadrupole_coupling_size_MHz": 7.61, "highest_NQR_line_MHz": 2.15}, "O4": {"Vzz_1e21_V_per_m2": -13.2, "asymmetry": 0.43, "Vzz_axis": "at 90° to its shortest bond (to C)", "isotope": "17O", "quadrupole_coupling_size_MHz": 8.16, "highest_NQR_line_MHz": 2.37}, "O5": {"Vzz_1e21_V_per_m2": 15.5, "asymmetry": 0.87, "Vzz_axis": "at 51° to the line to its nearest atom, an H", "isotope": "17O", "quadrupole_coupling_size_MHz": 9.62, "highest_NQR_line_MHz": 2.6}, "O6": {"Vzz_1e21_V_per_m2": -11.4, "asymmetry": 0.72, "Vzz_axis": "at 87° to its shortest bond (to C)", "isotope": "17O", "quadrupole_coupling_size_MHz": 7.08, "highest_NQR_line_MHz": 1.96}}}, "structure": {"cell": {"a": 8.138, "b": 10.184, "c": 7.183, "beta": 91.93}, "sites": [["Ba", "4e", 0.2401, 0.1159, 0.4104], ["H", "4e", 0.1109, 0.6353, 0.4238], ["H", "4e", 0.1678, 0.6528, 0.0657], ["H", "4e", 0.3991, 0.5862, 0.4774], ["H", "4e", 0.461, 0.0589, 0.7498], ["C", "4e", 0.1557, 0.0702, 0.8778], ["C", "4e", 0.1738, 0.5744, 0.3226], ["C", "4e", 0.3565, 0.6076, 0.3339], ["C", "4e", 0.3905, 0.7462, 0.8071], ["O", "4e", 0.103, 0.5929, 0.141], ["O", "4e", 0.1076, 0.151, 0.7557], ["O", "4e", 0.1991, 0.1001, 0.0422], ["O", "4e", 0.2893, 0.6654, 0.8659], ["O", "4e", 0.4457, 0.5335, 0.2045], ["O", "4e", 0.4756, 0.2158, 0.768]], "relaxed_in": "r²SCAN+rVV10", "starting_structure": "a measured one from the Crystallography Open Database"}, "ground_state": {"method": "r²SCAN+rVV10", "program": "dft", "energy_above_hull_meV_per_atom": 128, "magnetic_order": "none"}, "notes_on_the_results": {"notes": ["By Löwdin's projections, O1's p orbital along the axis of Vzz holds 1.33 electrons, and the two across it 1.77 each on average; O4's p orbital along the axis of Vzz holds 1.82 electrons, and the two across it 1.50 each on average; O5's p orbital along the axis of Vzz holds 1.33 electrons, and the two across it 1.77 each on average. These counts move charge from anions to cations, so they compare only between sites with like neighbours, and to about 0.03 electron. In our tests such counts followed large changes of a gradient, but not always those of about 10%.", "Where the asymmetry is near 1, Vzz's sign and axis say little."]}, "run_times": {"this_property": ["r²SCAN+rVV10 single point with electric field gradients (60 atoms, 72 k-points): 23 s on 16 vCPUs (AMD EPYC).", "r²SCAN+rVV10 single point (60 atoms, 72 k-points): 43 s on 16 vCPUs (AMD EPYC).", "Together these used 18 vCPU-minutes."]}}